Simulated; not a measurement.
{"formula": "ZrRuSb", "space_group": "F-43m", "property": "phonon-limited electrical resistivity", "method": {"name": "Harmonic phonons and their coupling to the electrons by linear response in r²SCAN, without spin–orbit coupling, and then the Boltzmann equation, whose result our own script scales to the converged plasma energy", "program": "dft", "known_error": "In our tests it gave 0.35 to 1.6 times the measured resistivities of 37 compounds, and typically 0.85 times."}, "notes": ["The mesh of phonons stands for a supercell 13 Å wide. The electrons' smearing of 0.4 eV, with which the phonons were calculated, can hide a weak charge-density wave. For the sums over the Fermi surface, the phonons and their coupling were interpolated onto a much denser mesh.", "Spin fluctuations are left out, and if they are strong here they would add to the resistivity.", "In our tests on 20 superconductors, λ in r²SCAN was typically 1.5 times the value inferred from experiment."], "caution": "Some of these results are doubtful; see the notes after them.", "structure": {"cell": {"a": 6.314}, "sites": [["Zr", "4a", 0, 0, 0], ["Ru", "4c", 0.25, 0.25, 0.25], ["Sb", "4b", 0.5, 0.5, 0.5]], "relaxed_in": "r²SCAN", "starting_structure": "a calculated one from the Materials Project"}, "values": {"resistivity_300K_microohm_cm": 63, "resistivity_rise_300K_percent_per_K": 0.36, "resistivity_77K_microohm_cm": 11, "resistivity_of_8nm_wire_along_best_of_three_axes_300K_microohm_cm": 75, "current_weighted_mean_free_path_300K_nm": 1.8, "drude_lifetime_300K_fs": 4.6, "electronic_thermal_conductivity_by_wiedemann_franz_300K_W_per_m_K": 12, "plasma_energy_eV": 4.1, "root_mean_square_fermi_speed_1e6_m_per_s": 0.33, "states_of_both_spins_at_fermi_level_per_eV_per_atom": 1.25, "electron_phonon_coupling_lambda": 0.85, "transport_electron_phonon_coupling": 0.88, "phonon_energy_below_which_half_of_the_transport_coupling_lies_meV": 17, "phonon_energy_below_which_half_of_the_resistivity_at_77K_lies_meV": 14}, "ground_state": {"method": "r²SCAN", "program": "dft", "energy_above_hull_meV_per_atom": 60, "magnetic_order": "none"}, "notes_on_the_results": {"notes": ["In μΩ cm, the resistivity is 1207 times the transport coupling, λ_tr, over the square of the plasma energy in eV, times 0.97 for how fully 300 K excites the phonons, and times 1.03 for the rest: the current favours the states that scatter least, and the bands change within kT of the Fermi level. The rise with temperature and the value at 77 K are by Ziman's formula, which at 77 K lay 10 to 80% above the full Boltzmann equation in our tests.", "The mean free path is so short that a real crystal's resistivity would begin to saturate, below the value given. The wire is a square one along an edge of the cubic cell, whose walls scatter every electron diffusely. Wires in other directions may differ: in our two tests on cubic metals, they gave up to 7% more in NiAl, and about twice as much in ReO₃.", "The mean free path isn't scaled to the converged plasma energy, and its convergence with the mesh for the Fermi surface wasn't checked. With an eighth of the points on the mesh for the Fermi surface, the resistivity comes out within 1%, and the wire's differs by under 1%. The full mesh's density of states is within 3% of the converged one. The phonons' own mesh wasn't refined. The phonons were calculated directly at none of the wavevectors that would double the primitive cell, so an instability there could be missed."]}, "run_times": {"this_property": ["r²SCAN single point (3 atoms, 5×5×5 k-mesh): 4 s on 4 vCPUs (AMD EPYC).", "r²SCAN relaxation, 2 runs (3 atoms, 2 steps): 5 s (9×9×9 k-mesh) and 8 s (15×15×15 k-mesh) on 4 vCPUs (AMD EPYC).", "r²SCAN DFPT electron–phonon coupling with its ground state, Boltzmann resistivity and Eliashberg equations (3 atoms, 9×9×9 k-mesh, 3×3×3 q-mesh, 22×22×22 fine k- and q-mesh): 4.0 min on 16 vCPUs (AMD EPYC).", "Together these used 65 vCPU-minutes."]}}